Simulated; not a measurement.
{"material": "amorphous SiO₂/largely crystalline HfO₂ with an oxide layer of 75% Lu and 25% Al", "family": "dipole layers between amorphous silica and largely crystalline hafnia", "design": {"dopant": "Al", "codopant": "Lu", "share": 75}, "added_cations_1e14_per_cm2": {"Al": 1.81, "Lu": 5.44}, "method": "Learned potentials made this structure. NEP89 quenched the two films, and PET-MAD relaxed them, and then, with every mass set to 25 u, melted the middle of the stack at 5000 K, held it at 3200 K for 4.5 ps, cooled it to 1400 K in 9 ps and then to 100 K, and relaxed it. r²SCAN at 500 eV (PAW, Γ point, dipole correction) then relaxed it for up to 12 steps, towards 0.12 eV/Å. Atoms tagged 0 stayed where the potentials put them, and those tagged 2 moved as one body. The undoped stacks' and crystalline oxides' values were calculated beforehand in the DFT code, with the same PAW files. A threshold shift is the vacuum step of a blank, which is the same stack with a layer of HfO₂, less this stack's.", "check_against_measurements": "This method missed its check: for six elements, differences between mean shifts were 0.32 V off, where 0.25 was allowed and predicting no change gives 0.44. That supports a large change's direction, and not its size. The other quantities are unchecked. Measured with Al alone, in other stacks: +40 mV for each 10¹⁴/cm² (Suarez-Segovia et al., IEEE Electron Device Letters), and +0.12 V for 0.56 nm of its oxide (Zheng et al., IEEE Transactions on Electron Devices, 2022). No measured shift was compared for Lu.", "limits": "There is no silicon channel, gate metal or fixed charge, and the layer was put at the interface by hand. The potentials have no explicit long-range electrostatics. PET-MAD's energies favour large dipoles more than r²SCAN's do, so it probably exaggerates differences between layers. The slab's free faces can set its gap. The melt's height is fixed by an assumed volume for each oxide, which the added thickness mostly repeats.", "note": "This is one small glass. Its step scatters from glass to glass by 0.6 to 1.2 V, depending on the layer, so only the mean of many is a prediction. A state's shares are as the DFT code divides it among the atoms, and another division would give other shares.", "zero_of_the_shifts": "The blank only adds HfO₂ to HfO₂, which should shift nothing, yet its vacuum step lies 0.26 ± 0.05 V from that of the stack with no layer, for an unknown cause. So the zero of these shifts is unsure by about that much, and those from the blank were mostly more negative than the measured ones. This layer's mean shift is negative from the blank and positive from the stack with no layer, so the calculation doesn't show which way it moves a threshold.", "threshold_shift_of_all_cells_V": {"mean": -0.116, "standard_error": 0.075, "cells": 128, "mean_from_the_stack_with_no_layer": 0.149}, "r2SCAN": {"vacuum_step_hafnia_less_silica_eV": -1.378, "slab_gap_eV": 4.036, "highest_filled_state_shares": {"O": 0.91, "Si": 0.01, "Hf": 0.01, "Al": 0.0, "Lu": 0.07}, "lowest_empty_state_shares": {"O": 0.38, "Si": 0.0, "Hf": 0.62, "Al": 0.0, "Lu": 0.0}, "threshold_shift_V": -0.267, "largest_force_left_eV_per_angstrom": 0.163, "dopants": {"Al": {"effective_coordination_number": 4.1, "oxygen_bond_angstrom": 1.806, "share_of_its_oxygens_on_Si": 0.12, "share_of_its_oxygens_on_Hf": 0.62}, "Lu": {"effective_coordination_number": 5.05, "oxygen_bond_angstrom": 2.2, "share_of_its_oxygens_on_Si": 0.4, "share_of_its_oxygens_on_Hf": 0.56}}, "Si_O_Si_bridges": 44, "oxygens_on_one_Si": 8, "O_O_bonds": 0}, "structure_from_the_learned_potentials": {"cell_angstrom": [10.5, 10.5, 29.0], "elements": "O O O O O O Si Si Si O O O Si O Si Si Si Si O O O O O Si O O O Si O O Si O O O Si O O O Si O O Si O O O O O Si Si O Si O O O O O Si O O Si O Si O Si Si Si O O Si O O O O Hf Hf O Hf Hf O O Hf O O O Hf O O O O O O O Hf O Hf O O O O O Hf Hf O O O Hf Hf Hf O Hf O Hf O O O Hf O Hf O O O O O Hf O O O O O Hf O O Hf O Hf O O O Hf O O Hf Hf O Al O Lu O O O Lu O Al O Lu O O Lu O Lu O Lu O O", "tags": "11001100000011010001100001110101101101101100000100001011100001010101011112222112122221212122212121222122211211112112121221211112221211111111221211111111111111111111", "positions_angstrom": [[0.597, 5.37, 11.967], [3.729, 7.804, 10.647], [2.245, 6.961, 5.984], [9.739, 0.756, 5.198], [9.911, 1.367, 9.874], [5.66, 10.493, 10.688], [4.377, 3.445, 6.765], [8.325, 4.834, 6.546], [2.793, 5.748, 6.912], [3.972, 4.904, 6.133], [1.731, 2.239, 8.836], [9.006, 8.667, 5.525], [3.2, 8.205, 12.156], [0.367, 3.214, 14.032], [6.05, 4.673, 8.774], [6.288, 0.678, 12.059], [5.438, 9.182, 6.602], [8.047, 7.608, 6.322], [8.058, 1.578, 6.968], [1.283, 2.246, 11.587], [0.664, 10.314, 14.111], [2.16, 9.079, 7.735], [0.265, 2.458, 6.774], [9.608, 6.411, 8.557], [4.755, 3.789, 8.326], [6.994, 3.905, 9.847], [9.714, 10.161, 11.869], [9.438, 10.369, 10.274], [3.973, 8.956, 5.926], [8.607, 4.348, 11.9], [6.451, 1.424, 6.846], [7.315, 1.907, 11.565], [2.979, 5.355, 10.566], [10.213, 9.863, 7.405], [9.873, 4.914, 11.019], [10.473, 3.833, 9.997], [1.187, 9.284, 5.327], [5.448, 5.977, 9.564], [1.582, 2.774, 13.123], [9.506, 5.06, 7.658], [9.346, 6.145, 10.123], [2.218, 5.42, 11.988], [5.422, 9.258, 8.245], [1.712, 4.614, 7.384], [3.032, 2.526, 6.652], [6.487, 8.022, 6.195], [5.645, 2.652, 6.134], [3.891, 6.451, 9.736], [9.346, 2.083, 6.108], [3.34, 6.514, 8.225], [2.411, 8.58, 6.199], [6.914, 4.845, 7.393], [2.625, 6.771, 12.779], [8.411, 7.38, 7.931], [0.189, 9.408, 9.8], [7.942, 10.123, 9.579], [0.656, 2.364, 10.087], [0.404, 7.352, 8.328], [8.251, 6.157, 5.609], [1.647, 2.975, 7.406], [6.047, 0.08, 6.042], [0.348, 9.397, 12.788], [5.942, 1.275, 8.379], [7.234, 3.506, 11.393], [10.173, 9.781, 5.784], [6.285, 10.365, 9.214], [8.738, 3.546, 5.624], [4.337, 8.778, 13.149], [0.667, 8.96, 8.348], [5.082, 1.343, 12.867], [10.421, 7.908, 13.12], [4.876, 2.739, 15.861], [2.088, 6.006, 16.367], [2.017, 4.413, 22.27], [9.014, 4.407, 22.276], [0.265, 0.271, 21.979], [0.27, 6.996, 23.372], [7.23, 8.354, 19.587], [1.969, 0.334, 16.362], [7.268, 5.522, 21.991], [8.529, 0.481, 17.797], [7.268, 0.273, 21.985], [5.519, 5.853, 23.803], [0.249, 2.993, 21.787], [3.766, 1.743, 23.371], [0.331, 6.846, 18.662], [2.015, 0.603, 23.788], [5.76, 6.858, 19.76], [5.514, 3.041, 23.756], [2.144, 9.317, 20.105], [2.025, 8.296, 23.735], [3.784, 8.245, 21.783], [0.261, 1.745, 23.37], [3.716, 9.146, 18.041], [3.775, 6.998, 23.371], [2.486, 8.374, 15.205], [9.02, 8.294, 23.748], [0.297, 3.797, 17.83], [2.021, 5.856, 23.794], [2.008, 3.043, 23.738], [5.52, 9.658, 22.267], [0.294, 8.537, 19.606], [9.016, 0.598, 23.796], [3.769, 0.273, 21.977], [5.525, 8.295, 23.746], [7.147, 5.08, 19.514], [3.354, 7.559, 16.773], [5.52, 4.407, 22.279], [4.117, 1.464, 18.25], [3.656, 3.057, 19.552], [1.967, 4.301, 20.065], [5.116, 4.639, 16.688], [5.511, 0.598, 23.794], [9.237, 1.575, 19.266], [3.004, 6.781, 18.737], [7.264, 1.744, 23.378], [5.402, 4.091, 20.128], [9.016, 9.657, 22.269], [3.539, 4.236, 17.932], [9.023, 5.851, 23.8], [3.774, 2.994, 21.79], [6.782, 4.521, 17.683], [3.772, 5.52, 21.986], [2.379, 0.214, 18.314], [9.794, 5.724, 15.755], [5.308, 5.004, 14.664], [7.716, 9.088, 17.739], [9.007, 3.041, 23.754], [7.262, 2.991, 21.793], [2.018, 9.662, 22.263], [8.971, 4.311, 20.135], [0.266, 5.519, 21.985], [4.094, 8.062, 19.776], [8.115, 6.71, 18.793], [0.031, 2.924, 19.656], [7.297, 7.158, 14.776], [8.989, 9.283, 20.142], [5.571, 9.459, 20.117], [1.599, 5.356, 18.209], [5.051, 6.699, 16.601], [0.264, 8.244, 21.786], [7.272, 6.998, 23.378], [7.122, 5.274, 13.987], [7.274, 8.242, 21.788], [0.305, 10.244, 15.888], [2.683, 1.885, 13.865], [0.719, 7.072, 14.868], [7.879, 3.89, 14.979], [0.406, 9.931, 18.195], [1.859, 1.799, 19.494], [6.08, 8.975, 14.375], [10.116, 8.567, 15.994], [5.217, 1.231, 16.771], [7.021, 10.091, 12.978], [9.78, 3.52, 15.778], [1.983, 9.312, 12.216], [6.855, 1.265, 17.344], [3.022, 10.345, 14.432], [4.923, 10.356, 15.609], [4.549, 3.105, 13.765], [9.65, 1.068, 16.269], [8.587, 7.235, 16.661], [2.641, 4.116, 12.872], [6.17, 4.162, 12.423]]}, "structure_after_r2SCAN": {"cell_angstrom": [10.5, 10.5, 29.0], "elements": "O O O O O O Si Si Si O O O Si O Si Si Si Si O O O O O Si O O O Si O O Si O O O Si O O O Si O O Si O O O O O Si Si O Si O O O O O Si O O Si O Si O Si Si Si O O Si O O O O Hf Hf O Hf Hf O O Hf O O O Hf O O O O O O O Hf O Hf O O O O O Hf Hf O O O Hf Hf Hf O Hf O Hf O O O Hf O Hf O O O O O Hf O O O O O Hf O O Hf O Hf O O O Hf O O Hf Hf O Al O Lu O O O Lu O Al O Lu O O Lu O Lu O Lu O O", "tags": "11001100000011010001100001110101101101101100000100001011100001010101011112222112122221212122212121222122211211112112121221211112221211111111221211111111111111111111", "positions_angstrom": [[0.491, 5.325, 11.992], [3.623, 7.767, 10.628], [2.245, 6.961, 5.984], [9.739, 0.756, 5.198], [9.833, 1.4, 9.654], [5.721, 10.368, 10.674], [4.377, 3.445, 6.765], [8.325, 4.834, 6.546], [2.793, 5.748, 6.912], [3.972, 4.904, 6.133], [1.731, 2.239, 8.836], [9.006, 8.667, 5.525], [2.999, 8.154, 12.102], [0.166, 3.084, 13.852], [6.05, 4.673, 8.774], [6.246, 0.591, 12.065], [5.438, 9.182, 6.602], [8.047, 7.608, 6.322], [8.058, 1.578, 6.968], [1.167, 2.103, 11.499], [0.266, 10.228, 13.912], [2.16, 9.079, 7.735], [0.265, 2.458, 6.774], [9.608, 6.411, 8.557], [4.755, 3.789, 8.326], [6.983, 3.854, 9.815], [9.498, 10.268, 11.691], [9.361, 10.417, 10.092], [3.973, 8.956, 5.926], [8.551, 4.256, 11.864], [6.451, 1.424, 6.846], [7.267, 1.834, 11.559], [2.9, 5.298, 10.516], [10.213, 9.863, 7.405], [9.79, 4.867, 11.0], [10.468, 3.836, 9.975], [1.187, 9.284, 5.327], [5.419, 5.952, 9.59], [1.436, 2.666, 13.016], [9.506, 5.06, 7.658], [9.31, 6.119, 10.108], [2.125, 5.335, 11.932], [5.422, 9.258, 8.245], [1.712, 4.614, 7.384], [3.032, 2.526, 6.652], [6.487, 8.022, 6.195], [5.645, 2.652, 6.134], [3.851, 6.41, 9.742], [9.346, 2.083, 6.108], [3.34, 6.514, 8.225], [2.411, 8.58, 6.199], [6.914, 4.845, 7.393], [2.476, 6.7, 12.706], [8.411, 7.38, 7.931], [0.17, 9.45, 9.774], [7.921, 10.104, 9.376], [0.589, 2.34, 10.009], [0.404, 7.352, 8.328], [8.251, 6.157, 5.609], [1.647, 2.975, 7.406], [6.047, 0.08, 6.042], [0.072, 9.372, 12.546], [5.942, 1.275, 8.379], [7.165, 3.434, 11.37], [10.173, 9.781, 5.784], [6.275, 10.352, 9.18], [8.738, 3.546, 5.624], [4.063, 8.756, 13.143], [0.667, 8.96, 8.348], [4.962, 1.266, 12.71], [10.078, 7.876, 12.677], [4.421, 2.634, 15.796], [1.339, 5.817, 15.994], [1.292, 4.236, 21.911], [8.289, 4.23, 21.917], [-0.46, 0.094, 21.62], [-0.455, 6.819, 23.012], [6.512, 8.232, 19.221], [1.381, 0.188, 16.157], [6.543, 5.345, 21.632], [8.0, 0.22, 17.562], [6.543, 0.096, 21.626], [4.794, 5.676, 23.444], [-0.476, 2.816, 21.428], [3.041, 1.566, 23.012], [-0.453, 6.677, 18.11], [1.29, 0.426, 23.429], [5.049, 6.701, 19.348], [4.788, 2.864, 23.397], [1.388, 9.146, 19.769], [1.3, 8.119, 23.376], [3.059, 8.068, 21.424], [-0.464, 1.568, 23.011], [3.031, 8.956, 17.739], [3.05, 6.822, 23.012], [1.818, 8.226, 14.88], [8.295, 8.117, 23.389], [-0.422, 3.635, 17.455], [1.296, 5.68, 23.435], [1.283, 2.866, 23.378], [4.795, 9.481, 21.908], [-0.422, 8.295, 19.232], [8.291, 0.421, 23.437], [3.044, 0.096, 21.618], [4.8, 8.118, 23.387], [6.492, 4.95, 19.232], [2.569, 7.404, 16.463], [4.794, 4.23, 21.92], [3.494, 1.29, 18.058], [2.959, 2.921, 19.218], [1.227, 4.151, 19.723], [4.556, 4.577, 16.459], [4.786, 0.421, 23.435], [8.68, 1.345, 19.006], [2.14, 6.664, 18.459], [6.539, 1.568, 23.019], [4.711, 3.957, 19.756], [8.29, 9.48, 21.91], [2.832, 4.114, 17.612], [8.298, 5.674, 23.441], [3.049, 2.817, 21.431], [6.287, 4.575, 17.341], [3.047, 5.343, 21.627], [1.747, 0.045, 18.072], [8.939, 5.447, 15.058], [5.074, 4.864, 14.562], [7.096, 8.839, 17.339], [8.282, 2.864, 23.395], [6.537, 2.814, 21.434], [1.293, 9.485, 21.904], [8.281, 4.12, 19.796], [-0.459, 5.342, 21.626], [3.392, 7.853, 19.436], [7.53, 6.599, 18.724], [-0.637, 2.78, 19.317], [6.799, 7.029, 14.796], [8.295, 9.175, 19.738], [4.831, 9.289, 19.78], [0.92, 5.151, 17.828], [4.271, 6.597, 16.352], [-0.461, 8.067, 21.426], [6.547, 6.821, 23.019], [7.005, 5.078, 14.024], [6.549, 8.066, 21.429], [-0.228, 9.985, 15.631], [2.51, 1.764, 13.765], [0.1, 6.814, 14.379], [7.363, 3.332, 14.718], [-0.272, 9.67, 17.817], [1.177, 1.662, 19.162], [5.774, 8.914, 14.432], [9.588, 8.303, 15.602], [4.699, 1.108, 16.664], [6.866, 10.022, 13.085], [9.276, 3.061, 15.419], [1.76, 9.25, 12.111], [6.318, 1.066, 17.281], [2.597, 10.206, 14.303], [4.423, 10.261, 15.527], [4.43, 2.964, 13.66], [9.069, 0.812, 15.98], [8.157, 7.002, 16.514], [2.511, 4.0, 12.778], [6.074, 4.132, 12.334]]}, "run_times": ["melt and quench of 2 cells with the learned potential PET-MAD, 64 runs (164 atoms): 2,341 to 5,345 s each on 4 vCPUs (AMD EPYC, Intel Xeon).", "r²SCAN relaxation, 128 runs (164 atoms): 129 to 1,800 s each on 16 vCPUs (AMD EPYC, Intel Xeon).", "HSE06 single point, 4 runs (164 atoms): 453 to 1,175 s each on 16 vCPUs (AMD EPYC, Intel Xeon)."]}